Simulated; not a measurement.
{"formula": "Ba2ScWO6", "space_group": "R-3m", "property": "orbital make-up of the electronic states", "method": {"name": "r²SCAN+U (U = 3 eV on W), with Löwdin's projections of the states", "program": "our DFT code", "known_error": "In our tests on eleven compounds of Cr to Ni, VASP's U, which acts on other orbitals than our DFT code's, gave the d states 1 to 9 points more of the valence edge, in one made the lowest empty state another band's, and moved the d states' centre up by up to 0.4 eV and the anion's p down by up to 0.6 in the five where those were compared, while another choice of orbitals often changes a share by 10 to 60% of itself."}, "notes": ["Our DFT code projects the states on free atoms' orbitals, made orthogonal by Löwdin's method, and our own script averages over energy, so counts and shares are approximate.", "A shell's centre is the mean energy of the middle 80% of its filled states, over all its element's atoms, and its marks are the means around their 10% and 90% points. Its count includes its share of the bonds, so a formally empty shell has one too.", "What a shell has below the lowest energy that is counted, as in the 2s bands of N, O and F, is left out, so its count can be short.", "Energies are from the valence-band top, and states are counted down to −12 eV, or −17 for Ba 5p. A shell may have gaps between its marks, so its centre is a mean and needn't be a level. Weight in a distant band can pull a mark far out, and the centre too.", "The U lowers the filled states of the shell that it acts on and raises the empty ones, so these figures depend on its size.", "The shares of the highest filled and the lowest empty state are means over any states that are degenerate with them. Those within 0.3 eV can differ, since a flatter band nearby can outweigh that state.", "The rest of the states lies in shells that aren't named, such as most elements' outer s, or in no orbital, as between the atoms. Most metals' empty p shells aren't projected on, so their neighbours' counts and shares take in part of that weight.", "The empty d shell of Ba is projected on for the shares, and not for the counts.", "The d shells of Ba and Sc are wide enough to take in part of the neighbours' states, so their weight in the filled states can be too high.", "These states are calculated without spin–orbit coupling, which would split Ba 5p and W 5d.", "The remaining notes are on the crystal's structure and ground state.", "The gap in r²SCAN+U may be too narrow, but a U on Mo or W can also open a gap in a crystal that is really a metal.", "The magnetic orders were compared without spin–orbit coupling, which is strong on W, and can change which is lowest.", "r²SCAN+U can choose the wrong magnetic order, or give one to a crystal that really has none.", "A U can give moments to a compound with one d electron that really has none, as it does the metal SrVO₃, and VO₂, whose ions really pair.", "With a U, an order of the d orbitals can distort a crystal far more than it really does."], "caution": "The crystal's structure or ground state is in some doubt; see the notes after the results.", "values": {"filled_shells": {"Ba 5p": {"electrons_per_atom": 5.9, "centre_eV": -12.69, "lower_mark_eV": -13.0, "upper_mark_eV": -11.4}, "Sc 3d": {"electrons_per_atom": 1.2, "centre_eV": -4.74, "lower_mark_eV": -6.6, "upper_mark_eV": -2.6}, "W 5d": {"electrons_per_atom": 3.2, "centre_eV": -5.42, "lower_mark_eV": -6.7, "upper_mark_eV": -0.7}, "O 2p": {"electrons_per_atom": 5.0, "centre_eV": -4.27, "lower_mark_eV": -6.4, "upper_mark_eV": -2.8}}, "shares_within_0.3_eV_of_the_valence_band_top_percent": {"W 5d": 51, "O 2p": 36, "Sc 3d": 6, "Ba 5d": 5, "the rest": 3}, "shares_within_0.3_eV_of_the_conduction_band_bottom_percent": {"W 5d": 54, "Sc 3d": 26, "O 2p": 12, "Ba 5d": 6, "the rest": 2}, "shares_of_the_highest_filled_state_percent": {"W 5d": 51, "O 2p": 40, "Ba 5d": 5, "Sc 3d": 2, "the rest": 2}, "shares_of_the_lowest_empty_state_percent": {"W 5d": 51, "Sc 3d": 31, "O 2p": 9, "Ba 5d": 7, "the rest": 2}}, "structure": {"cell": {"a": 5.835, "c": 14.033}, "sites": [["Ba", "6c", 0, 0, 0.2511], ["Sc", "3a", 0, 0, 0], ["W", "3b", 0, 0, 0.5], ["O", "18h", 0.1625, 0.8375, 0.5793]], "relaxed_in": "r²SCAN+U (U = 3 eV on W)", "starting_structure": "a calculated one, made by putting other elements into a structure from the Materials Project or the Crystallography Open Database and relaxing it with the learned potential PET-OMat"}, "ground_state": {"method": "r²SCAN+U", "program": "our DFT code", "energy_above_hull_meV_per_atom": 14, "magnetic_order": "antiferromagnetic"}, "notes_on_the_results": {"notes": ["The highest energy at which Ba 5p holds most of the states is −12.35 eV, and the next band begins 5.25 eV above that.", "The remaining notes are on the crystal's structure and ground state.", "The crystal's relaxation began in space group I4/mmm with 10 atoms in the primitive cell, and didn't keep that symmetry.", "The lowest calculated mixture of competing phases rests on the fitted energy of W, with which that metal's compounds are usually off by 0.1 eV for each of its atoms, and seldom by over 0.3. Alloys and other metal-rich compounds of W are left out in r²SCAN+U, and one of them might lower the mixture.", "The electrons with a U may settle in several states, and this is the lowest that a search found in this cell."]}, "run_times": {"this_property": ["Our DFT code, r²SCAN+U single point with density of states, 2 runs (20 atoms, 108 k-points, 792-point k-mesh for the density of states, spin-polarised): 7.2 to 9.9 min each on 16 vCPUs (AMD EPYC).", "Of these, the runs added for the analysis of the shells (methods run: r²SCAN+U) used 2.6 vCPU-hours.", "Of these, the runs added for the analysis of the band edges (methods run: r²SCAN+U) used 1.9 vCPU-hours.", "A calculation may also rest on runs that weren't added for it."]}}